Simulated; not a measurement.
{"formula": "Rb4Ta2S11", "space_group": "Pca2_1", "property": "orbital make-up of the electronic states", "method": {"name": "r²SCAN+rVV10, with Löwdin's projections of the states", "program": "our DFT code", "known_error": "In our tests on 61 crystals, our DFT code and VASP agreed within 0.05 eV on a centre and 1 point on a share nine times in ten, but another choice of orbitals often changes a share by 10 to 60% of itself, and typically moves a centre by 0.1 eV, or by 0.3 for an early metal's d and 0.7 for a metal's p."}, "notes": ["Our DFT code projects the states on free atoms' orbitals, made orthogonal by Löwdin's method, and our own script averages over energy, so counts and shares are approximate.", "A shell's centre is the mean energy of the middle 80% of its filled states, over all its element's atoms, and its marks are the means around their 10% and 90% points. Its count includes its share of the bonds, so a formally empty shell has one too.", "Energies are from the valence-band top, and states are counted down to −17 eV. A shell may have gaps between its marks, so its centre is a mean and needn't be a level. Weight in a distant band can pull a mark far out, and the centre too.", "The shares of the highest filled and the lowest empty state are means over any states that are degenerate with them. Those within 0.3 eV can differ, since a flatter band nearby can outweigh that state.", "The rest of the states lies in shells that aren't named, such as most elements' outer s, or in no orbital, as between the atoms. Most metals' empty p shells aren't projected on, so their neighbours' counts and shares take in part of that weight.", "These states are calculated without spin–orbit coupling, which would split Rb 4p and Ta 5d.", "The remaining notes are on the crystal's structure and ground state.", "The gap in r²SCAN+rVV10 is typically 20 to 30% too narrow, by our tests."], "values": {"filled_shells": {"Rb 4p": {"electrons_per_atom": 6.0, "centre_eV": -10.39, "lower_mark_eV": -11.1, "upper_mark_eV": -10.1}, "Ta 5d": {"electrons_per_atom": 3.7, "centre_eV": null, "lower_mark_eV": null, "upper_mark_eV": -1.5}, "S 3p": {"electrons_per_atom": 4.5, "centre_eV": -2.66, "lower_mark_eV": -5.7, "upper_mark_eV": -0.3}}, "shares_within_0.3_eV_of_the_valence_band_top_percent": {"S 3p": 95, "Ta 5d": 2, "the rest": 3}, "shares_within_0.3_eV_of_the_conduction_band_bottom_percent": {"Ta 5d": 45, "S 3p": 39, "the rest": 16}, "shares_of_the_highest_filled_state_percent": {"S 3p": 96, "Ta 5d": 1, "the rest": 3}, "shares_of_the_lowest_empty_state_percent": {"Ta 5d": 49, "S 3p": 32, "the rest": 20}}, "structure": {"cell": {"a": 13.38, "b": 7.675, "c": 18.049}, "sites": [["Rb", "4a", 0.0403, 0.2007, 0], ["Rb", "4a", 0.0786, 0.1801, 0.3009], ["Rb", "4a", 0.21, 0.8081, 0.1518], ["Rb", "4a", 0.2309, 0.6552, 0.9006], ["Ta", "4a", 0.0714, 0.2613, 0.7457], ["Ta", "4a", 0.1243, 0.2151, 0.5589], ["S", "4a", 0.0238, 0.4681, 0.6453], ["S", "4a", 0.0326, 0.0346, 0.6512], ["S", "4a", 0.0414, 0.7512, 0.0047], ["S", "4a", 0.0661, 0.4085, 0.4562], ["S", "4a", 0.0719, 0.7454, 0.3095], ["S", "4a", 0.1066, 0.5727, 0.7322], ["S", "4a", 0.1691, 0.0229, 0.8012], ["S", "4a", 0.1882, 0.2629, 0.852], ["S", "4a", 0.1926, 0.9972, 0.4935], ["S", "4a", 0.2365, 0.4183, 0.0745], ["S", "4a", 0.2491, 0.2415, 0.6609]], "relaxed_in": "r²SCAN+rVV10", "starting_structure": "a measured one from the Crystallography Open Database"}, "ground_state": {"method": "r²SCAN+rVV10", "program": "our DFT code", "energy_above_hull_meV_per_atom": 3, "magnetic_order": "none"}, "notes_on_the_results": {"notes": ["Part of Ta 5d lies far down, among the s bands, which pull its lower mark down to −10.5 eV, and can pull its centre too, which comes out at −3.52 eV, so neither is given as a value.", "The highest energy at which Rb 4p holds most of the states is −9.96 eV, and the next band begins 4.60 eV above that."]}, "run_times": {"this_property": ["Our DFT code, r²SCAN+rVV10 single point with density of states (68 atoms, 36 k-points, 120-point k-mesh for the density of states): 22 min on 16 vCPUs (Intel Xeon)."]}}